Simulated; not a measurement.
{"formula": "LiF", "space_group": "Fm-3m", "property": "sound speeds, the Debye temperature, and rough estimates of the thermal conductivity", "method": {"name": "Christoffel's equation for sound, starting from the crystal as relaxed in MS2", "program": "VASP 6.6.1", "run_in": "MS2", "by_quantity": ["Debye temperature, longitudinal speed of sound, transverse speed of sound: MS2, from the elastic constants"], "in_general": "The elastic constants, from strained cells in the ground state's own method, give the speeds and the Debye temperature. Cahill's model gives the conductivity of a glass, and Slack's formula a rough one for the crystal, with no scattering calculated and the anharmonicity guessed from Poisson's ratio. In our test on 51 measured crystals, with r²SCAN's elastic constants, Slack's was typically off by a factor of 2.6, either way. The ground state's own program gives the stresses. Our own scripts fit the elastic constants to them, and apply the published formulas."}, "values": {"longitudinal_sound_speed_of_a_polycrystal_in_km/s": 7.46, "shear_sound_speed_of_a_polycrystal_in_km/s": 4.51, "Debye_mean_of_the_sound_speeds_in_km/s": 4.96, "highest_sound_speed_in_any_direction_in_km/s": 7.81, "lowest_sound_speed_in_any_direction_in_km/s": 3.95, "acoustic_impedance_of_a_polycrystal_in_MRayl": 20.3, "Debye_temperature_from_the_elastic_constants_in_K": 741, "least_lattice_thermal_conductivity_at_300_K_by_Cahill's_model_in_W/(m_K)": 1.67, "lattice_thermal_conductivity_at_300_K_by_Slack's_formula_in_W/(m_K)": 40.4}, "structure": {"cell": {"a": 3.987}, "sites": [["Li", "4a", 0, 0, 0], ["F", "4b", 0.5, 0.5, 0.5]], "relaxed_in": "MS2", "starting_structure": "a measured one from the Crystallography Open Database"}, "notes_on_the_results": {"notes": ["Sound, from the elastic constants by VASP's MS2: in a polycrystal 7.46 km/s lengthwise and 4.51 in shear, from a bulk modulus of 77.8 GPa, a shear modulus of 55.2 GPa and a density of 2.72 g/cm³. Its acoustic impedance is 20.3 MRayl.", "The three waves' speeds in km/s are 7.03, 4.92 and 4.92 along a. Over all directions they range from 3.95 to 7.81.", "Debye temperature: 741 K, from a mean speed of 4.96 km/s, which is over the single crystal's directions and weights the slowest waves most.", "Cahill's model gives 1.67 W/(m K) at 300 K for the conductivity that its lattice would have as a glass, which is roughly the least that it could have.", "Slack's formula gives 40 W/(m K) at 300 K, for 2 atoms in the primitive cell and a Grüneisen parameter of 1.34, which is only guessed from Poisson's ratio, 0.21. No scattering of phonons was calculated."]}, "run_times": {"this_calculation": ["The learned potential PET-OMat, finite-difference Hessian to precondition DFT's relaxation, 2 runs (2 atoms): 1 s each on 4 vCPUs (Intel Xeon).", "VASP, MS2 relaxation in a fixed cell for the elastic constants, 2 runs (2 atoms, 10×10×10 k-mesh, 1 step): 29 to 32 s each on 4 vCPUs (AMD EPYC).", "Together these used 4.2 vCPU-minutes."]}}